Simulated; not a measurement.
{"formula": "Sc2TiAlN", "space_group": "P4/mmm", "property": "magnetic moments under pressure", "method": {"name": "r²SCAN, from cells of slightly less and more volume with the shape and atoms relaxed, at 0 K", "program": "dft", "known_error": "In our tests of r²SCAN on three strongly magnetic metals, the net moment's fall with pressure was within 12% of the measured one in two of them, but three times too small in YFe₂, and in 29 crystals whose d ln m/d ln V was 1 or more, another meta-GGA found no magnetic order in half, and typically differed by a factor of two in the rest."}, "caution": "The crystal's structure or ground state is in some doubt; see the notes after the results.", "values": {"log_moment_slope_with_log_volume": 4.09, "hydrostatic_bulk_modulus_GPa": 124}, "structure": {"cell": {"a": 4.408, "c": 4.123}, "sites": [["Sc", "2e", 0, 0.5, 0.5], ["Ti", "1a", 0, 0, 0], ["Al", "1c", 0.5, 0.5, 0], ["N", "1b", 0, 0, 0.5]], "relaxed_in": "r²SCAN", "starting_structure": "a calculated one from the Alexandria database"}, "ground_state": {"method": "r²SCAN", "program": "dft", "energy_above_hull_meV_per_atom": 52, "magnetic_order": "antiferromagnetic"}, "notes_on_the_results": {"notes": ["With 2% less and more volume (steps of 0.02 in ln V), and the shape and atoms relaxed, in the same magnetic order, the pressure changes by +2.57 and −2.38 GPa, which is a bulk modulus of 124 GPa. Each 1% of volume changes a by 0.38% and c by 0.25%.", "The integral of the spin density's size, which is 0.14 μB per atom, changes by −8.77% when squeezed and by +7.59% when stretched, so d ln m/d ln V is 4.09.", "The remaining notes are on the crystal's structure and ground state.", "Only some starts reach its moments, and DFT often gives such a metal moments that the real one lacks, so this one's may not be real."]}, "run_times": {"this_property": ["r²SCAN relaxation in a fixed cell, 5 runs (10 atoms, 512 k-points, spin-polarised, 1 step): 8 to 27 s each on 16 vCPUs, summing to 80 s."]}}